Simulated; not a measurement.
{"formula": "Ba2Zn3GaGe4", "space_group": "P-4m2", "property": "electric field gradients and quadrupole couplings", "method": {"name": "r²SCAN", "program": "dft", "known_error": "In our tests on 74 crystals, 83 quadrupole couplings of various elements lay typically 10% from the measured ones, and within 25% four times in five, though small ones can be far off."}, "notes": ["The gradients are for atoms at rest. Vzz is the tensor's principal value of largest size. A coupling is the size of eQVzz/h, for the isotope's tabulated quadrupole moment Q (Stone, IAEA, INDC(NDS)-0833, 2021). A site's number counts its element's sites in the structure's order."], "caution": "Some of these results are doubtful; see the notes after them.", "structure": {"cell": {"a": 4.547, "c": 10.573}, "sites": [["Ba", "2g", 0, 0.5, 0.2508], ["Zn", "1a", 0, 0, 0], ["Zn", "2g", 0, 0.5, 0.6251], ["Ga", "1b", 0.5, 0.5, 0], ["Ge", "1c", 0.5, 0.5, 0.5], ["Ge", "1d", 0, 0, 0.5], ["Ge", "2g", 0, 0.5, 0.8696]], "relaxed_in": "r²SCAN", "starting_structure": "a calculated one from the Alexandria database"}, "values": {"sites": {"Ba": {"Vzz_1e21_V_per_m2": 3.18, "asymmetry": 0.55, "isotope": "137Ba", "quadrupole_coupling_size_MHz": 18.1, "highest_NQR_line_MHz": 9.52}, "Zn1": {"Vzz_1e21_V_per_m2": -2.0, "asymmetry": 0.0, "isotope": "67Zn", "quadrupole_coupling_size_MHz": 5.91, "highest_NQR_line_MHz": 1.77}, "Zn2": {"Vzz_1e21_V_per_m2": -0.92, "asymmetry": 0.29, "isotope": "67Zn", "quadrupole_coupling_size_MHz": 2.72, "highest_NQR_line_MHz": 0.802}, "Ga": {"Vzz_1e21_V_per_m2": -3.94, "asymmetry": 0.0, "Vzz_axis": "along c", "isotope": "69Ga", "quadrupole_coupling_size_MHz": 16.3, "highest_NQR_line_MHz": 8.14}, "Ge1": {"Vzz_1e21_V_per_m2": -14.6, "asymmetry": 0.0, "isotope": "73Ge", "quadrupole_coupling_size_MHz": 69.1, "highest_NQR_line_MHz": 11.5}, "Ge2": {"Vzz_1e21_V_per_m2": -14.9, "asymmetry": 0.0, "isotope": "73Ge", "quadrupole_coupling_size_MHz": 70.6, "highest_NQR_line_MHz": 11.8}, "Ge3": {"Vzz_1e21_V_per_m2": 4.88, "asymmetry": 0.83, "isotope": "73Ge", "quadrupole_coupling_size_MHz": 23.1, "highest_NQR_line_MHz": 3.63}}}, "ground_state": {"method": "r²SCAN", "program": "dft", "energy_above_hull_meV_per_atom": 20, "magnetic_order": "none"}, "notes_on_the_results": {"notes": ["By Löwdin's projections, Ga's p orbital along the axis of Vzz holds 0.69 electrons, and the two across it 0.67 each on average. These counts move charge from anions to cations, so they compare only between sites with like neighbours, and to about 0.03 electron. In our tests an imbalance of under 0.2 electron followed the gradient poorly.", "At Ba, Zn1, Zn2, Ge1, Ge2 and Ge3, a coarser mesh of k-points may change the gradient by up to a quarter, or by 0.04 × 10²¹ V/m² where it is small.", "Where the asymmetry is near 1, Vzz's sign and axis say little."]}, "run_times": {"this_property": ["r²SCAN single point with electric field gradients (10 atoms, 1,800 k-points): 29 s on 16 vCPUs (AMD EPYC).", "r²SCAN single point with electric field gradients (10 atoms, 800 k-points): 58 s on 4 vCPUs (Intel Xeon).", "r²SCAN single point (10 atoms, 384 k-points): 48 s on 4 vCPUs (AMD EPYC).", "Together these used 15 vCPU-minutes."]}}